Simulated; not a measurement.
{"formula": "AlVO4", "space_group": "I-4", "property": "Raman spectrum", "method": {"name": "harmonic modes at Γ, from force constants, Born charges and Raman tensors by perturbation theory in r²SCAN, with Placzek's formula for a powder's areas at 532 nm and 300 K, off resonance", "program": "The DFT code, with our own scripts for the modes, their symmetries and their areas", "known_error": "In our tests on 40 insulators, half of 110 measured Raman lines were met within 1.4%, and nine in ten within 7%; the line of largest area was the one that is measured strongest in 8 of 10 crystals (whose spectra we took from memory), and no efficiency was set against a measured one."}, "notes": ["Strongest means of largest area. Widths aren't calculated, and a narrow line may stand taller.", "Only a few kinds of bond are examined in naming a mode's motion, so it may also stretch others.", "Stability away from Γ wasn't calculated.", "The remaining notes are on the crystal's structure and ground state.", "In our tests on thirteen oxides of pentavalent V, the gap in r²SCAN was from 13% narrower than the measured one to 30% wider, and more often wider."], "caution": "The crystal's structure or ground state is in some doubt; see the notes after the results.", "values": {"lines_allowed_by_symmetry": 11, "strongest_line_cm-1": 1043, "strongest_line_percent_of_area": 43, "strongest_line_efficiency_1e-9_per_cm_per_sr": 130, "total_efficiency_1e-9_per_cm_per_sr": 290, "lines": [{"frequency_cm-1": 44, "symmetry": "E", "area_percent_of_strongest": null, "kinetic_energy_and_motion": "O 99%"}, {"frequency_cm-1": 140, "symmetry": "A", "area_percent_of_strongest": 28, "kinetic_energy_and_motion": "O 100%"}, {"frequency_cm-1": 318, "symmetry": "A", "area_percent_of_strongest": 35, "kinetic_energy_and_motion": "O 100%"}, {"frequency_cm-1": 320, "symmetry": "B", "area_percent_of_strongest": 32, "kinetic_energy_and_motion": "O 93%"}, {"frequency_cm-1": 358, "symmetry": "E", "area_percent_of_strongest": 5, "kinetic_energy_and_motion": "O 68%, Al 17%"}, {"frequency_cm-1": 361, "symmetry": "B", "area_percent_of_strongest": 3, "kinetic_energy_and_motion": "O 75%"}, {"frequency_cm-1": 569, "symmetry": "B", "area_percent_of_strongest": 6, "kinetic_energy_and_motion": "Al 61%, V 30%"}, {"frequency_cm-1": 572, "symmetry": "E", "area_percent_of_strongest": 11, "kinetic_energy_and_motion": "Al 61%, V 30%"}, {"frequency_cm-1": 906, "symmetry": "E", "area_percent_of_strongest": 8, "kinetic_energy_and_motion": "O 78%, V 19%; stretches V–O and Al–O"}, {"frequency_cm-1": 908, "symmetry": "B", "area_percent_of_strongest": 4, "kinetic_energy_and_motion": "O 78%, V 19%; stretches V–O and Al–O"}, {"frequency_cm-1": 1043, "symmetry": "A", "area_percent_of_strongest": 100, "kinetic_energy_and_motion": "O 100%; stretches V–O and Al–O"}], "optical_modes_by_where_symmetry_allows_them": {"Raman": "3A", "Raman and infrared": "4B + 4E"}, "mean_electronic_permittivity": 2.47}, "structure": {"cell": {"a": 5.547, "c": 7.937}, "sites": [["Al", "2a", 0, 0, 0], ["V", "2c", 0, 0.5, 0.25], ["O", "8g", 0.0438, 0.2536, 0.1267]], "relaxed_in": "r²SCAN", "starting_structure": "a calculated one from the Open Quantum Materials Database"}, "ground_state": {"method": "r²SCAN", "program": "dft", "energy_above_hull_meV_per_atom": 40, "magnetic_order": "none"}, "notes_on_the_results": {"notes": ["Its lines under 50 cm⁻¹ aren't counted among the strongest, in the shares or in the efficiencies. They lie close to the laser's own line, and their areas go nearly as the inverse square of an unsure frequency. As calculated, and in percent of the strongest line above 50 cm⁻¹, the area is 6 at 44 cm⁻¹.", "In the vibration at 1043 cm⁻¹, with the largest move of an atom taken as 0.1 Å, the first-order changes of length include +0.10 Å for V–O (1.70 Å long) and −0.10 Å for Al–O (1.75 Å long).", "Polar modes are given at their transverse frequencies, with only the Raman area that is scattered within about 15 cm⁻¹ of those. Their longitudinal and oblique waves scatter at other frequencies, up to 1075 cm⁻¹, and are left out of the lines, the total and the shares.", "The remaining notes are on the crystal's structure and ground state.", "The crystal's relaxation moved far from the starting structure.", "The crystal lies 40 meV per atom above another structure of this formula, one from the Materials Project in space group P-1."]}, "run_times": {"this_property": ["r²SCAN DFPT Γ-point phonons, permittivity and Born charges with their ground state (6 atoms, 4×4×4 k-mesh, further k-points of its own for the field's response): 20 s on 4 vCPUs (AMD EPYC).", "r²SCAN DFPT Raman tensors and χ⁽²⁾ with their ground state (6 atoms, 3×3×3 k-mesh, 4×4×4 k-mesh for the density and further k-points of its own for the field's response): 17 s on 16 vCPUs (Intel Xeon).", "Together these used 5.9 vCPU-minutes."]}}